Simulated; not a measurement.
{"formula": "BaI2", "space_group": "P-62m", "property": "Seebeck coefficient against doping and temperature", "of": {"carriers": "holes"}, "method": {"name": "Boltzmann equation at a constant relaxation time, on r²SCAN's bands with spin–orbit coupling and without rVV10", "program": "The DFT code and BoltzTraP2 26.3.1", "known_error": "In our only tests with gaps over 1 eV in r²SCAN, on three oxides and TiCoSb, whose gaps reach 2.2 eV, it fell short of all 14 measured coefficients, typically by a third."}, "notes": ["BoltzTraP2 interpolated the bands from 45 k-points that symmetry leaves distinct, and misses further points near the edges by about 3 meV.", "Each mass is that of one parabolic band with as many holes and the same conductivity or Seebeck coefficient.", "The values without an axis are for grains of all orientations side by side.", "While one sign of carrier conducts, the coefficient depends on how the relaxation time changes with energy, and not on its length. The second set of values has scattering in proportion to the density of states, which in doped crystals missed measurements by more, nearly always falling short, and sometimes had the wrong sign.", "The highest power factor is sought among the dopings of 10¹⁷ to 10²¹ per cm³ that give the coefficient the carriers' own sign, and leave the Fermi level within 0.5 eV of the gap.", "Doping only moves the Fermi level in the static crystal's bands, which is crude at 10²¹ per cm³. Phonon drag and polarons are left out, and whether the crystal can be so doped or so heated isn't calculated.", "The remaining notes are on the crystal's structure and ground state.", "The gap of a halide in r²SCAN+rVV10 is typically 25 to 35% too narrow, by our tests.", "With spin–orbit coupling a gap in r²SCAN+rVV10 is usually too narrow, so it needn't be nearer the real one than the gap without."], "structure": {"cell": {"a": 9.151, "c": 5.142}, "sites": [["Ba", "1a", 0, 0, 0], ["Ba", "2d", "1/3", "2/3", 0.5], ["I", "3f", 0.4072, 0, 0], ["I", "3g", 0.7431, 0, 0.5]], "relaxed_in": "r²SCAN+rVV10", "starting_structure": "a calculated one from the Materials Project"}, "values": {"net_doping_per_cm3": [1e+18, 1e+19, 1e+20, 1e+21], "seebeck_coefficient_microvolt_per_K": {"300 K": [606, 409, 222, 63], "600 K": [689, 491, 294, 107], "900 K": [731, 532, 335, 142]}, "seebeck_coefficient_with_scattering_by_density_of_states_microvolt_per_K": {"300 K": [511, 318, 154, 28], "600 K": [626, 429, 237, 64], "900 K": [679, 481, 284, 99]}, "seebeck_coefficient_by_axis_microvolt_per_K": {"a": {"300 K": [610, 412, 224, 58], "600 K": [687, 489, 292, 102], "900 K": [730, 532, 334, 143]}, "c": {"300 K": [600, 404, 219, 73], "600 K": [693, 495, 299, 116], "900 K": [732, 534, 336, 141]}}, "conductivity_over_relaxation_time_1e18_per_ohm_m_s": {"300 K": [0.018, 0.18, 1.8, 15], "600 K": [0.015, 0.15, 1.5, 12], "900 K": [0.012, 0.12, 1.2, 9.8]}, "conductivity_over_relaxation_time_by_axis_1e18_per_ohm_m_s": {"a": {"300 K": [0.017, 0.17, 1.6, 14], "600 K": [0.014, 0.14, 1.4, 11], "900 K": [0.011, 0.11, 1.1, 8.9]}, "c": {"300 K": [0.02, 0.2, 2.0, 17], "600 K": [0.017, 0.17, 1.7, 14], "900 K": [0.014, 0.14, 1.4, 12]}}, "fermi_level_below_the_valence_band_top_eV": {"300 K": [-0.11, -0.05, 0.02, 0.14], "600 K": [-0.28, -0.17, -0.04, 0.12], "900 K": [-0.49, -0.31, -0.13, 0.08]}, "conductivity_mass_in_electron_masses": {"300 K": [1.6, 1.6, 1.6, 1.9], "600 K": [1.9, 1.9, 1.9, 2.3], "900 K": [2.4, 2.4, 2.4, 2.9]}, "seebeck_mass_in_electron_masses": {"300 K": [2.4, 2.4, 2.5, 2.2], "600 K": [2.3, 2.3, 2.3, 2.0], "900 K": [2.1, 2.1, 2.1, 1.9]}, "highest_power_factor_over_relaxation_time_1e10_W_per_m_K2_s": {"300 K": 10, "600 K": 18, "900 K": 21}, "doping_at_that_power_factor_per_cm3": {"300 K": 3e+20, "600 K": 4e+20, "900 K": 6e+20}, "seebeck_coefficient_at_that_power_factor_microvolt_per_K": {"300 K": 143, "600 K": 177, "900 K": 186}, "gap_of_these_bands_eV": 3.06}, "ground_state": {"method": "r²SCAN+rVV10", "program": "dft", "energy_above_hull_meV_per_atom": 0, "magnetic_order": "none"}, "notes_on_the_results": {"notes": ["The bands have a gap of 3.06 eV, against a gap of 3.41 eV without spin–orbit coupling.", "Within 0.3 eV of their top, the valence bands have maxima at Γ (one valley) and at Γ (one valley, 0.03 eV lower)."]}, "run_times": {"this_property": ["r²SCAN single point, 2 runs (9 atoms): 14 s (45 k-points) and 18 s (128 k-points) on 4 vCPUs (AMD EPYC).", "r²SCAN single point with band energies, 2 runs (9 atoms, 45 k-points): 15 s (bands at 9 k-points) and 34 s (bands at 45 k-points) on 4 vCPUs (AMD EPYC).", "r²SCAN+SOC single point with band energies, 3 runs (9 atoms, 45 k-points): from 11 s (bands at 5 k-points) to 33 s (bands at 44 k-points) on 16 vCPUs (AMD EPYC), summing to 64 s.", "BoltzTraP2, band interpolation and Boltzmann transport (9 atoms, 22 bands, 45 irreducible k-points): 5 s on 4 vCPUs (AMD EPYC).", "BoltzTraP2, band interpolation and search for valleys (9 atoms, 22 bands, 45 irreducible k-points): 3 s on 4 vCPUs (AMD EPYC).", "Together these used 23 vCPU-minutes."]}}